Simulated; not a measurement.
{"formula": "TiCoSb", "space_group": "F-43m", "property": "the elastic constants, and the bulk, shear and Young's moduli, in a hybrid", "method": {"name": "small strains in a hybrid, starting from the crystal as relaxed in r²SCAN0", "program": "dft", "run_in": "r²SCAN0", "as_run": ["The DFT code strained the relaxed crystal in r²SCAN0. Its stresses aren't corrected for its coarse k-mesh, since r²SCAN may not hold this insulator's state."], "in_general": "The crystal is strained slightly along each independent direction, in the hybrid that relaxed it and its own magnetic order. Each cell's atoms are relaxed on a coarse k-mesh, and r²SCAN's change of stress on a fine one corrects for that, except in a magnetic or correlated insulator, or where a strain nearly closes r²SCAN's gap. The moduli are Hill's means at 0 K. The DFT code relaxes the crystal and each strained cell's atoms, and gives the stresses. Our own scripts combine them and fit the constants."}, "caution": "Some of these results are doubtful; see the notes after them.", "values": {"bulk_modulus_in_GPa": 72, "shear_modulus_in_GPa": 77, "Young's_modulus_in_GPa": 169}, "structure": {"cell": {"a": 5.943}, "sites": [["Ti", "4a", 0, 0, 0], ["Co", "4c", 0.25, 0.25, 0.25], ["Sb", "4b", 0.5, 0.5, 0.5]], "relaxed_in": "r²SCAN0", "starting_structure": "a calculated one from the Materials Project"}, "notes_on_the_results": {"notes": ["The DFT code strained the relaxed crystal in r²SCAN0. Its stresses aren't corrected for its coarse k-mesh, since r²SCAN may not hold this insulator's state.", "Elastic constants in GPa (atoms relaxed under strains of about 1%): C₁₁ = 185, C₁₂ = 15.3, C₄₄ = 71.5.", "A polycrystal, by Hill's mean: bulk modulus 71.8 GPa, shear modulus 76.6 GPa, Young's modulus 169 GPa, Poisson's ratio 0.11."]}, "run_times": {"this_calculation": ["r²SCAN0 relaxation in a fixed cell for the elastic constants, 3 runs (3 atoms, 5×5×5 k-mesh, spin-polarised): from 12 s (1 step) to 25 s (3 steps) on 16 vCPUs (Intel Xeon), summing to 57 s."]}}